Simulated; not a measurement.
{"formula": "LiCa2BiSe4", "space_group": "P2/m", "property": "Bader charges", "method": {"name": "r²SCAN+rVV10, with Bader's analysis of the density", "program": "our DFT code", "known_error": "In our tests on over 100 crystals, our DFT code's and VASP's mean charges of an element differed by 0.01 e in the median, and by about 0.3 e at most, in perchlorates, where our DFT code's match a calculation with all the electrons."}, "notes": ["Sites are numbered by element in the order of the structure's list, and are given only where an element's atoms differ by 0.05 e or more.", "A Bader charge is not an oxidation state: in a salt it's usually smaller, and in an alloy it also counts how the atoms share the space.", "Our own script averages the atoms' charges, and gives any maximum of the density on a bond between two like atoms of a non-metal or metalloid to those atoms.", "The values leave out spin–orbit coupling.", "The remaining notes are on the crystal's structure and ground state.", "Without spin–orbit coupling, the gap in r²SCAN+rVV10 of a compound of Pb, Bi or Po can be far wider than the real one, as it is in PbTe and Bi₂Te₃.", "With spin–orbit coupling a gap in r²SCAN+rVV10 is usually too narrow, so it needn't be nearer the real one than the gap without."], "values": {"mean_charges_e": {"Li": 0.91, "Ca": 1.49, "Bi": 1.24, "Se": -1.28}, "charges_of_unlike_sites_e": {"Se1": -1.21, "Se2": -1.35}, "mean_basin_volumes_Å3": {"Li": 4.2, "Ca": 13.8, "Bi": 22.8, "Se": 36.5}}, "structure": {"cell": {"a": 7.136, "b": 4.157, "c": 7.141, "beta": 108.86}, "sites": [["Li", "1a", 0, 0, 0], ["Ca", "1f", 0, 0.5, 0.5], ["Ca", "1g", 0.5, 0, 0.5], ["Bi", "1e", 0.5, 0.5, 0], ["Se", "2m", 0.245, 0, 0.756], ["Se", "2n", 0.2469, 0.5, 0.2469]], "relaxed_in": "r²SCAN+rVV10", "starting_structure": "a calculated one from the Alexandria database"}, "ground_state": {"method": "r²SCAN+rVV10", "program": "our DFT code", "energy_above_hull_meV_per_atom": 49, "magnetic_order": "none"}, "run_times": {"this_property": ["Our DFT code, r²SCAN+rVV10 single point with Bader charges (8 atoms, 210 k-points): 41 s on 4 vCPUs (Intel Xeon)."]}}